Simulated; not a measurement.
{"formula": "Ba3Sc2O5Br2", "space_group": "I4/mmm", "property": "refractive index and optical absorption", "method": {"name": "r²SCAN+rVV10 by independent particles, moved to HSE06's gap, without excitons, local fields, phonons or spin–orbit coupling", "program": "dft", "known_error": "In our tests on 54 crystals with direct gaps over 1.2 eV, it missed the refractive index measured below the gap by 3% on average, while Abbe numbers were about a quarter too high, and absorption near the edge was often only half the measured."}, "notes": ["The remaining notes are on the crystal's structure and ground state.", "The gap in r²SCAN+rVV10 is typically 20 to 30% too narrow, by our tests."], "caution": "The crystal's structure or ground state is in some doubt; see the notes after the results.", "structure": {"cell": {"a": 4.222, "c": 25.438}, "sites": [["Ba", "2a", 0, 0, 0], ["Ba", "4e", 0, 0, 0.1527], ["Sc", "4e", 0, 0, 0.4228], ["O", "2b", 0, 0, 0.5], ["O", "8g", 0, 0.5, 0.0869], ["Br", "4e", 0, 0, 0.2963]], "relaxed_in": "r²SCAN+rVV10", "starting_structure": "a calculated one, made by putting other elements into a structure from the Materials Project or the Crystallography Open Database and relaxing it with the learned potential PET-OMat"}, "values": {"refractive_index_at_long_wavelengths": 1.97, "electronic_permittivity": 3.86, "refractive_index_at_589_nm": 2.0, "refractive_index_at_589_nm_by_polarisation": {"across c": 2.0, "along c": 2.01}, "birefringence_at_long_wavelengths": 0.004, "birefringence_at_589_nm": 0.005, "abbe_number": 38, "onset_of_direct_absorption_at_1_per_μm_eV": 5.48, "onset_above_band_gap_eV": 0.24, "onset_of_direct_absorption_at_10_per_μm_eV": 5.99, "direct_absorption_at_589_nm_per_μm": 0, "efficiency_of_an_ideal_solar_cell_0.5_μm_thick_by_direct_absorption_percent": 0.0}, "ground_state": {"method": "r²SCAN+rVV10", "program": "dft", "energy_above_hull_meV_per_atom": 0, "magnetic_order": "none"}, "notes_on_the_results": {"notes": ["Every transition is moved up by 0.97 eV, which makes the least direct gap 5.47 eV, as in HSE06. The band gap in HSE06 is 5.24 eV, and without phonons nothing is absorbed between the two.", "The transition across r²SCAN+rVV10's least direct gap, at Γ, is allowed: its Kane energy 2|p|²/m is 1.87 eV, as a mean over polarisations (2.8 across c and 0.00 along c). That is summed over the 2 transitions within about 0.03 eV of the lowest.", "Some polarisation reaches 1 per μm at 5.47 eV, and at 6.08 eV all of them do, a spread of 0.61 eV. By axis, it is first reached at 5.47 eV across c and 6.08 eV along c.", "Up to 12 eV, the mean ε₂, smoothed by 0.1 eV, has peaks of 6.1 at 7.9 eV, 6.8 at 8.9 eV and 6.6 at 9.8 eV.", "The onsets share the error of HSE06's gap. In our tests on crystals other than halides to which it gave 4 to 6 eV, HSE06 missed 14 measured band gaps by 0.4 eV on average, nearly always too narrow, and 28 edges of absorption by as much, either way.", "The remaining notes are on the crystal's structure and ground state.", "The crystal's strongest bonds, judged by their lengths, formed layers before its relaxation, and now form a three-dimensional network."]}, "run_times": {"this_property": ["HSE06 single point with band energies (12 atoms, 25 k-points, bands at 5 k-points): 11 s on 16 vCPUs (AMD EPYC).", "r²SCAN+rVV10 single point with independent-particle optics (12 atoms, 100 k-points, 50-point k-mesh for the optics, 118 bands, k·p interpolation between the k-points): 29 s on 4 vCPUs (Intel Xeon).", "r²SCAN+rVV10 single point with independent-particle optics (12 atoms, 100 k-points, 1 k-point for the optics, 52 empty bands): 17 s on 4 vCPUs (Intel Xeon).", "Together these used 6.0 vCPU-minutes."]}}